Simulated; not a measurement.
{"formula": "SrSnOTe", "space_group": "Pbcm", "property": "Bader charges", "method": {"name": "r²SCAN+rVV10, with Bader's analysis of the density", "program": "our DFT code", "known_error": "In our tests on over 100 crystals, our DFT code's and VASP's mean charges of an element differed by 0.01 e in the median, and by about 0.3 e at most, in perchlorates, where our DFT code's match a calculation with all the electrons."}, "notes": ["A Bader charge is not an oxidation state: in a salt it's usually smaller, and in an alloy it also counts how the atoms share the space.", "Our own script averages the atoms' charges, and gives any maximum of the density on a bond between two like atoms of a non-metal or metalloid to those atoms.", "The values leave out spin–orbit coupling.", "The remaining notes are on the crystal's structure and ground state.", "The gap in r²SCAN+rVV10 is typically 20 to 30% too narrow, by our tests.", "With spin–orbit coupling a gap in r²SCAN+rVV10 is usually too narrow, so it needn't be nearer the real one than the gap without."], "values": {"mean_charges_e": {"Sr": 1.53, "Sn": 1.02, "O": -1.38, "Te": -1.17}, "mean_basin_volumes_Å3": {"Sr": 19.9, "Sn": 25.9, "O": 16.1, "Te": 48.4}}, "structure": {"cell": {"a": 8.793, "b": 8.206, "c": 6.114}, "sites": [["Sr", "4d", 0.1911, 0.0472, 0.25], ["Sn", "4d", 0.4364, 0.387, 0.25], ["O", "4c", 0.3328, 0.25, 0], ["Te", "4d", 0.1807, 0.6041, 0.25]], "relaxed_in": "r²SCAN+rVV10", "starting_structure": "a calculated one from the Open Quantum Materials Database"}, "ground_state": {"method": "r²SCAN+rVV10", "program": "our DFT code", "energy_above_hull_meV_per_atom": 131, "magnetic_order": "none"}, "run_times": {"this_property": ["Our DFT code, r²SCAN+rVV10 single point with Bader charges (16 atoms, 90 k-points): 10 s on 16 vCPUs (AMD EPYC)."]}}